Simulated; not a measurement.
{"material": "amorphous Ti₀.₆B₀.₄O₁.₃₁N₀.₃₃ on GaN", "family": "amorphous insulators on GaN and silicon carbide", "design": {"channel": "GaN", "host": "Ti", "guest": "B", "share": 0.4, "nitrogen": 0.2}, "what": "one cell of amorphous Ti₀.₆B₀.₄O₁.₃₁N₀.₃₃", "formula": "Ti27B18N14O60", "method": "Quenched from the melt with the learned potential PET-MAD, which also gave the vibrations, and relaxed with its cell in r²SCAN (our DFT code). The gap with vibrations is from one snapshot, so its difference from the gap at rest is noisy. A gap is at Γ. It passes over one filled level for every 20 anions, and up to as many empty ones that are spread over fewer than ten atoms. The optical permittivity is from r²SCAN in VASP.", "check_against_measurements": {"summary": "Barriers for holes were compared with 18 photoemission values from three groups, mostly of simple oxides on GaN. A change of insulator within one group's values was 0.63 eV off, against 1.03 eV for predicting no change, but among the metal oxides alone it was hardly better than predicting no change. Barriers for electrons failed the same check (1.6 eV off, no better than no change), and oxynitrides, the interface's own dipole and the other properties are unchecked.", "properties": {"barrier for holes": {"bar": "missed, with an error in a change of 0.63 eV, where 0.5 was allowed and predicting no change gives 1.03", "least_change_taken_as_resolved": "0.65 eV"}}, "failed": {"barrier for electrons": "an error in a change of 1.63 eV, against a bar of 0.50 and 1.60 for predicting no change"}}, "known_limit": "Against 12 measured cases on GaN and SiC, ten of this method's conduction edges were within about 0.8 eV, as often high as low. MgO's was about 3 eV too low, and that of an oxide of Al and Ti 1.5 eV too high. So a change in the barrier for electrons between insulators was no better than predicting none.", "caveats": ["By our own rule, a cell is partly crystallised if its cations' strongest Bragg peak is over half a perfect crystal's. Glassy ones have 0.15 to 0.4 of it, and some lie between.", "The hybrid's gaps of these glasses can miss those of real films by about 2 eV either way. Silica's is 9.9 eV against a measured 8.9 (Afanas'ev and Stesmans, 2000), and MgO's barriers on GaN are 2.3 eV for holes and 0.1 for electrons, against a measured 1.2 and 2.8 (Supardan and colleagues, 2019)."], "quench_ps": 14.4, "partly_crystallised": false, "density_g_cm3": 2.768, "optical_permittivity_zz": 4.065, "gap_ev": {"r2scan": 2.84, "hse06": 3.74, "dielectric_dependent_pbe0": 4.464, "dielectric_dependent_pbe0_with_vibrations": 4.588}, "cations": {"B": {"anions_around": 3.056, "median_bond_angstrom": 1.385}, "Ti": {"anions_around": 5.222, "median_bond_angstrom": 1.928}}, "largest_force_left_ev_angstrom": 0.028, "structure_from_learned_potential": {"lattice_angstrom": [[11.678, 0.0, 0.0], [0.0, 11.678, 0.0], [0.0, 0.0, 11.678]], "sites_fractional": [["O", 0.2675, 0.5189, 0.3257], ["B", 0.969, 0.6967, 0.1547], ["O", 0.4891, 0.1108, 0.2218], ["O", 0.6353, 0.8162, 0.1239], ["B", 0.8386, 0.3141, 0.6003], ["O", 0.2861, 0.6565, 0.162], ["B", 0.4516, 0.3317, 0.1255], ["O", 0.5729, 0.0727, 0.4331], ["O", 0.9046, 0.8441, 0.415], ["B", 0.5106, 0.4006, 0.6621], ["O", 0.9745, 0.7463, 0.6554], ["O", 0.1979, 0.6397, 0.9355], ["N", 0.7047, 0.4949, 0.2565], ["O", 0.9129, 0.3032, 0.504], ["O", 0.0736, 0.4724, 0.5657], ["O", 0.5611, 0.3144, 0.1655], ["O", 0.8873, 0.4545, 0.9223], ["O", 0.2948, 0.9654, 0.6035], ["Ti", 0.4853, 0.1728, 0.5435], ["Ti", 0.2009, 0.5535, 0.5876], ["O", 0.7501, 0.255, 0.2767], ["O", 0.5654, 0.8513, 0.7094], ["O", 0.7553, 0.0076, 0.6588], ["O", 0.7757, 0.6911, 0.984], ["O", 0.3858, 0.2404, 0.1], ["B", 0.3565, 0.677, 0.7234], ["Ti", 0.7213, 0.9538, 0.1166], ["O", 0.4394, 0.8177, 0.0584], ["B", 0.4034, 0.8398, 0.3432], ["B", 0.1913, 0.5775, 0.8361], ["O", 0.9078, 0.1285, 0.0688], ["Ti", 0.2095, 0.0817, 0.5301], ["O", 0.8213, 0.8179, 0.7692], ["B", 0.8005, 0.1755, 0.0661], ["Ti", 0.4233, 0.9289, 0.6997], ["O", 0.1939, 0.8653, 0.0566], ["N", 0.2886, 0.8013, 0.3413], ["Ti", 0.8532, 0.8228, 0.9265], ["O", 0.4097, 0.4396, 0.1111], ["Ti", 0.8935, 0.9663, 0.3105], ["O", 0.079, 0.3139, 0.0084], ["N", 0.4639, 0.5123, 0.3584], ["O", 0.3657, 0.9299, 0.8439], ["Ti", 0.6172, 0.162, 0.2995], ["O", 0.8925, 0.4387, 0.3428], ["Ti", 0.0325, 0.9276, 0.0849], ["O", 0.978, 0.9346, 0.9171], ["Ti", 0.1989, 0.6677, 0.3109], ["N", 0.2536, 0.6091, 0.7344], ["Ti", 0.7184, 0.5397, 0.629], ["Ti", 0.7755, 0.5606, 0.899], ["O", 0.5223, 0.6606, 0.1646], ["O", 0.6801, 0.5077, 0.0373], ["O", 0.4732, 0.4526, 0.7614], ["N", 0.7476, 0.538, 0.4537], ["Ti", 0.8927, 0.2538, 0.3455], ["Ti", 0.0178, 0.3811, 0.8818], ["O", 0.4567, 0.6539, 0.7838], ["O", 0.1196, 0.4857, 0.8306], ["O", 0.6865, 0.8577, 0.49], ["O", 0.3247, 0.4847, 0.52], ["O", 0.0583, 0.0688, 0.7888], ["Ti", 0.7024, 0.855, 0.6539], ["Ti", 0.1581, 0.71, 0.0676], ["O", 0.1237, 0.8976, 0.5103], ["N", 0.58, 0.465, 0.5816], ["O", 0.4909, 0.0609, 0.6545], ["Ti", 0.6021, 0.9244, 0.3784], ["O", 0.489, 0.8474, 0.2604], ["O", 0.7897, 0.2909, 0.0501], ["B", 0.0441, 0.0292, 0.8957], ["Ti", 0.0546, 0.1964, 0.104], ["B", 0.8634, 0.7165, 0.7037], ["N", 0.0719, 0.6752, 0.22], ["N", 0.1722, 0.684, 0.492], ["O", 0.1633, 0.0838, 0.3837], ["O", 0.8966, 0.1005, 0.3845], ["O", 0.8675, 0.9091, 0.1509], ["O", 0.703, 0.1099, 0.0814], ["B", 0.4177, 0.1317, 0.1319], ["Ti", 0.7073, 0.6496, 0.1695], ["O", 0.9381, 0.639, 0.4574], ["B", 0.7884, 0.492, 0.3447], ["Ti", 0.0244, 0.7712, 0.5139], ["O", 0.5691, 0.2818, 0.4145], ["N", 0.9947, 0.7596, 0.049], ["O", 0.4413, 0.8789, 0.4476], ["Ti", 0.9296, 0.4769, 0.5062], ["O", 0.1205, 0.1654, 0.6259], ["N", 0.0457, 0.9875, 0.2363], ["O", 0.8635, 0.6587, 0.1856], ["O", 0.6947, 0.7223, 0.3151], ["N", 0.7078, 0.9987, 0.2822], ["O", 0.1773, 0.1424, 0.1909], ["O", 0.0214, 0.2682, 0.7733], ["N", 0.7662, 0.7027, 0.6108], ["B", 0.5177, 0.7862, 0.1471], ["B", 0.3528, 0.5004, 0.4081], ["B", 0.5221, 0.5573, 0.7824], ["Ti", 0.4056, 0.5599, 0.206], ["N", 0.8375, 0.4337, 0.6369], ["O", 0.339, 0.1665, 0.5036], ["O", 0.359, 0.7656, 0.6451], ["O", 0.3771, 0.0455, 0.066], ["N", 0.7744, 0.2244, 0.6437], ["O", 0.86, 0.6201, 0.778], ["O", 0.4824, 0.291, 0.6433], ["B", 0.0677, 0.1707, 0.7301], ["B", 0.7657, 0.1151, 0.6496], ["O", 0.6415, 0.5616, 0.7917], ["O", 0.7504, 0.923, 0.958], ["B", 0.1327, 0.0706, 0.2722], ["Ti", 0.5948, 0.4434, 0.4207], ["Ti", 0.6972, 0.3869, 0.1311], ["Ti", 0.7872, 0.7132, 0.4421], ["Ti", 0.2677, 0.8253, 0.5073], ["Ti", 0.3424, 0.9151, 0.9983], ["O", 0.1007, 0.0638, 0.9936], ["O", 0.9951, 0.2637, 0.2363]]}, "structure_after_r2scan": {"lattice_angstrom": [[11.694, 0.14, 0.006], [0.14, 11.875, 0.18], [0.006, 0.18, 11.422]], "sites_fractional": [["O", 0.2749, 0.521, 0.3256], ["B", 0.9687, 0.7009, 0.16], ["O", 0.4865, 0.1123, 0.2249], ["O", 0.6372, 0.8184, 0.1245], ["B", 0.8434, 0.3059, 0.6076], ["O", 0.2868, 0.6592, 0.1596], ["B", 0.4518, 0.333, 0.127], ["O", 0.5742, 0.0822, 0.4377], ["O", 0.9014, 0.8354, 0.4125], ["B", 0.5156, 0.4028, 0.6649], ["O", 0.9737, 0.7349, 0.6583], ["O", 0.1899, 0.6378, 0.9358], ["N", 0.7067, 0.4893, 0.2596], ["O", 0.917, 0.2954, 0.5082], ["O", 0.0786, 0.4658, 0.5645], ["O", 0.561, 0.3104, 0.1704], ["O", 0.8884, 0.455, 0.9298], ["O", 0.2847, 0.9736, 0.5983], ["Ti", 0.4885, 0.1817, 0.5465], ["Ti", 0.2033, 0.5466, 0.5906], ["O", 0.7513, 0.2532, 0.2759], ["O", 0.5606, 0.8533, 0.7033], ["O", 0.7505, 0.0037, 0.6539], ["O", 0.7795, 0.6892, 0.9837], ["O", 0.3851, 0.246, 0.1004], ["B", 0.3548, 0.6792, 0.7248], ["Ti", 0.7189, 0.957, 0.1156], ["O", 0.4396, 0.827, 0.0612], ["B", 0.4021, 0.843, 0.3456], ["B", 0.1894, 0.5779, 0.8351], ["O", 0.907, 0.1325, 0.0635], ["Ti", 0.2221, 0.102, 0.5281], ["O", 0.8179, 0.8093, 0.7667], ["B", 0.7981, 0.1765, 0.0596], ["Ti", 0.4187, 0.9317, 0.6959], ["O", 0.1928, 0.866, 0.052], ["N", 0.2914, 0.7984, 0.3433], ["Ti", 0.8541, 0.8226, 0.9252], ["O", 0.4161, 0.4423, 0.1104], ["Ti", 0.8926, 0.9654, 0.3133], ["O", 0.0801, 0.3128, 0.0067], ["N", 0.4697, 0.5112, 0.3573], ["O", 0.3629, 0.9347, 0.8438], ["Ti", 0.6151, 0.1688, 0.2983], ["O", 0.8973, 0.4314, 0.3411], ["Ti", 0.0302, 0.9277, 0.0832], ["O", 0.9736, 0.9375, 0.9126], ["Ti", 0.2032, 0.6677, 0.3146], ["N", 0.2564, 0.609, 0.7353], ["Ti", 0.7268, 0.5349, 0.6326], ["Ti", 0.7736, 0.5594, 0.9034], ["O", 0.524, 0.6644, 0.1624], ["O", 0.6776, 0.5092, 0.0391], ["O", 0.474, 0.456, 0.762], ["N", 0.7575, 0.5332, 0.4569], ["Ti", 0.8934, 0.2477, 0.3486], ["Ti", 0.018, 0.3849, 0.8793], ["O", 0.4573, 0.6548, 0.7825], ["O", 0.1177, 0.489, 0.826], ["O", 0.6808, 0.8584, 0.4826], ["O", 0.3327, 0.4831, 0.5248], ["O", 0.0447, 0.0758, 0.7802], ["Ti", 0.699, 0.8542, 0.6483], ["Ti", 0.1586, 0.7129, 0.0666], ["O", 0.1139, 0.8821, 0.5096], ["N", 0.5897, 0.4646, 0.5849], ["O", 0.482, 0.0646, 0.6559], ["Ti", 0.5926, 0.9364, 0.3802], ["O", 0.4916, 0.8451, 0.2648], ["O", 0.7824, 0.291, 0.0453], ["B", 0.0364, 0.0314, 0.8891], ["Ti", 0.0543, 0.1916, 0.1006], ["B", 0.8596, 0.7098, 0.7004], ["N", 0.0741, 0.6826, 0.2242], ["N", 0.1755, 0.677, 0.4936], ["O", 0.1643, 0.0731, 0.3874], ["O", 0.8931, 0.0955, 0.3887], ["O", 0.8671, 0.9171, 0.1529], ["O", 0.7034, 0.1105, 0.0723], ["B", 0.415, 0.1363, 0.1326], ["Ti", 0.7085, 0.648, 0.1699], ["O", 0.9419, 0.6298, 0.4548], ["B", 0.7941, 0.4875, 0.3457], ["Ti", 0.0228, 0.7574, 0.5131], ["O", 0.5728, 0.2861, 0.4174], ["N", 0.9913, 0.7658, 0.0514], ["O", 0.4328, 0.8936, 0.4474], ["Ti", 0.9339, 0.4669, 0.5068], ["O", 0.1294, 0.1792, 0.6268], ["N", 0.0452, 0.9851, 0.2372], ["O", 0.8653, 0.6592, 0.1919], ["O", 0.6907, 0.7083, 0.3153], ["N", 0.7021, 0.0021, 0.2805], ["O", 0.1777, 0.1331, 0.1888], ["O", 0.0192, 0.2743, 0.7714], ["N", 0.764, 0.7018, 0.6055], ["B", 0.5207, 0.7896, 0.1496], ["B", 0.3598, 0.5005, 0.4106], ["B", 0.522, 0.5577, 0.7832], ["Ti", 0.4105, 0.5627, 0.2032], ["N", 0.843, 0.4222, 0.6438], ["O", 0.3448, 0.1871, 0.4933], ["O", 0.35, 0.7735, 0.6504], ["O", 0.3734, 0.0532, 0.0665], ["N", 0.7793, 0.2168, 0.6505], ["O", 0.853, 0.6099, 0.7713], ["O", 0.4895, 0.2947, 0.6482], ["B", 0.0655, 0.1789, 0.7266], ["B", 0.7686, 0.1092, 0.6507], ["O", 0.6406, 0.5591, 0.7942], ["O", 0.7494, 0.9204, 0.9552], ["B", 0.1326, 0.0631, 0.273], ["Ti", 0.6021, 0.442, 0.4204], ["Ti", 0.6957, 0.3848, 0.1325], ["Ti", 0.7912, 0.7064, 0.4381], ["Ti", 0.2593, 0.8285, 0.508], ["Ti", 0.3396, 0.9242, 0.0015], ["O", 0.096, 0.0623, 0.9874], ["O", 0.9966, 0.2538, 0.2378]]}, "run_times": ["r²SCAN and HSE06 on the channel's crystal in our DFT code (4 atoms): 11 s on 16 vCPUs (Intel Xeon).", "melt, quench and vibrations of the glass with PET-MAD, 6 runs (119 atoms): 1,343 to 1,456 s each on 4 vCPUs (Intel Xeon).", "r²SCAN relaxation of the glass in our DFT code, 6 runs (119 atoms): 259 to 943 s each on 16 vCPUs (AMD EPYC, Intel Xeon).", "levels of the glass in our DFT code, once with HSE06 and twice with dielectric-dependent PBE0, 6 runs (119 atoms): 403 to 967 s each on 16 vCPUs (AMD EPYC, Intel Xeon).", "melt and quench of the insulator on the channel with PET-MAD, 10 runs (300 atoms): 793 to 1,787 s each on 16 vCPUs (AMD EPYC, Intel Xeon).", "r²SCAN relaxation of the stack in our DFT code, 10 runs (390 atoms): 435 to 872 s each on 16 vCPUs (AMD EPYC, Intel Xeon)."]}